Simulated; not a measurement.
{"formula": "YH2Br", "space_group": "P-3m1", "property": "lattice thermal conductivity", "of": {"temperature_K": 600}, "method": {"name": "the phonons' Boltzmann equation with three-phonon, four-phonon and isotope scattering, and wave-like tunnelling between branches, on forces from r²SCAN+rVV10", "program": "The DFT code, phono3py 4.13 and FourPhonon 1.3, with our own scripts for the force constants", "known_error": "In our test of r²SCAN+rVV10 near 300 K on 14 crystals of layers or chains, and none of molecules, it was typically a factor of 1.4 from the measured value, and mostly too high. None of those was a metal or a magnet, or held hydrogen."}, "notes": ["The crystal is taken as perfectly ordered, and any mixing of its elements on one kind of site, as in a solid solution, would usually lower the conductivity, and greatly if their masses differ widely.", "The conductivity is a mean over directions, for the perfect lattice as it is at 0 K, whether or not that survives to this temperature.", "The force constants were fitted to the forces in 108 randomly displaced supercells, with Born charges found by perturbation theory with r²SCAN.", "Across weak bonds the value is the least sure: in three layered crystals, other random supercells moved it by 11 to 24%, and the ratio of the best direction to the worst by up to 37%.", "The strongest bonds set the cubic forces' share, which says little of a loosely held atom.", "The carriers' medians are weighted by the heat that each mode carries, and that of the free path needn't be the product of the other two. These medians follow whichever modes still carry the heat, so more scattering can raise them.", "The carriers' speed along a direction is only its part that way, and the figures that name no direction are of the mean.", "Branches are counted from the lowest at each wavevector.", "The phonons' mesh has 1,445 wavevectors, and a listed mode's share of the heat is that of all its equivalent wavevectors together. The modes nearest Γ also stand for the longer waves that the mesh misses, so their shares, and those of the lowest frequencies, depend on the mesh.", "Tunnelling between branches is in the conductivity, and is left out of the shares of the heat and of the medians.", "Hydrogen's zero-point motion is large, and its effect on the force constants is left out. In our test, r²SCAN gave LiH 1.5 times its measured conductivity, and NaH 3 times a pressed pellet's.", "Wavevectors q are in the reciprocal axes of the conventional cell.", "The remaining notes are on the crystal's structure and ground state.", "The gap in r²SCAN+rVV10 is typically 20 to 30% too narrow, by our tests."], "caution": "Some of these results are doubtful; see the notes after them.", "values": {"conductivity_W_per_m_K": 4.1, "conductivity_by_axis_W_per_m_K": {"a": 5.7, "b": 5.7, "c": 0.93}, "isotopically_pure_conductivity_W_per_m_K": 4.1, "conductivity_in_100_nm_grains_W_per_m_K": 3.3, "conductivity_by_axis_within_one_100_nm_grain_W_per_m_K": {"a": 4.6, "b": 4.6, "c": 0.54}, "frequency_below_which_heat_is_carried_in_100_nm_grains_cm-1": {"50%": 85, "90%": 201}, "percent_of_heat_by_the_lowest_three_branches_in_100_nm_grains": 52, "lattice_thermal_diffusivity_mm2_per_s": 1.9, "isochoric_heat_capacity_MJ_per_m3_K": 2.15, "heat_carriers": {"median_free_path_nm": 12, "median_speed_km_per_s": 2.4, "median_lifetime_ps": 4.7, "percent_of_heat_capacity_that_carries_half_the_heat": 2.9}, "heat_carriers_along_the_best_direction": {"median_speed_km_per_s": 2.1, "median_lifetime_ps": 4.6, "percent_of_heat_capacity_that_carries_half_the_heat": 2.3}, "heat_carriers_along_the_worst_direction": {"median_speed_km_per_s": 2.3, "median_lifetime_ps": 41, "percent_of_heat_capacity_that_carries_half_the_heat": 0.05}, "frequency_below_which_heat_is_carried_cm-1": {"50%": 72, "90%": 181}, "percent_of_heat_by_frequency_cm-1": {"0 to 100": 69, "100 to 200": 23, "200 to 300": 2, "300 to 400": 0, "400 to 500": 1, "500 to 600": 2, "over 600": 3}, "percent_of_heat_by_branch": {"1": 23, "2": 17, "3": 19, "4": 9, "5": 9, "6": 5, "7 to 24": 18}, "modes_that_carry_the_most_heat": [{"branch": 3, "at": "q = (1/17, 0, 0)", "equivalent_wavevectors": 6, "frequency_cm-1": 33, "speed_km_per_s": 5.2, "lifetime_ps": 20, "percent_of_heat": 3.3}, {"branch": 3, "at": "q = (0, 1/17, 1/5)", "equivalent_wavevectors": 6, "frequency_cm-1": 34, "speed_km_per_s": 5.0, "lifetime_ps": 17, "percent_of_heat": 2.5}, {"branch": 3, "at": "q = (1/17, 0, 1/5)", "equivalent_wavevectors": 6, "frequency_cm-1": 35, "speed_km_per_s": 5.0, "lifetime_ps": 16, "percent_of_heat": 2.4}, {"branch": 2, "at": "q = (1/17, 0, 0)", "equivalent_wavevectors": 6, "frequency_cm-1": 20, "speed_km_per_s": 3.2, "lifetime_ps": 37, "percent_of_heat": 2.4}, {"branch": 2, "at": "q = (1/17, 0, 1/5)", "equivalent_wavevectors": 6, "frequency_cm-1": 22, "speed_km_per_s": 3.0, "lifetime_ps": 30, "percent_of_heat": 1.6}, {"branch": 1, "at": "q = (0, 1/17, 1/5)", "equivalent_wavevectors": 6, "frequency_cm-1": 22, "speed_km_per_s": 2.4, "lifetime_ps": 49, "percent_of_heat": 1.6}, {"branch": 1, "at": "q = (1/17, 0, 0)", "equivalent_wavevectors": 6, "frequency_cm-1": 10, "speed_km_per_s": 2.0, "lifetime_ps": 52, "percent_of_heat": 1.6}, {"branch": 1, "at": "q = (1/17, 0, 1/5)", "equivalent_wavevectors": 6, "frequency_cm-1": 22, "speed_km_per_s": 2.4, "lifetime_ps": 43, "percent_of_heat": 1.5}], "heat_capacity_weighted_anharmonic_linewidth_percent_of_frequency": 4.2, "cubic_forces_at_classical_thermal_displacements_percent_of_harmonic": 26, "four_phonon_percent_of_heat_carrying_phonons_scattering": 10, "tunnelling_percent_of_conductivity": 6}, "structure": {"cell": {"a": 3.742, "c": 10.302}, "sites": [["Y", "2d", "1/3", "2/3", 0.1553], ["H", "2c", 0, 0, 0.1365], ["H", "2d", "1/3", "2/3", 0.9401], ["Br", "2d", "1/3", "2/3", 0.6565]], "relaxed_in": "r²SCAN+rVV10", "starting_structure": "a calculated one from the Alexandria database"}, "ground_state": {"method": "r²SCAN+rVV10", "program": "dft", "energy_above_hull_meV_per_atom": 0, "magnetic_order": "none"}, "notes_on_the_results": {"notes": ["The conductivity would be 13% higher without four-phonon scattering, and 3% lower in the relaxation-time approximation.", "Our own correction for the longest sound waves, which phono3py's mesh samples poorly, gives 8% of the conductivity.", "The grains' walls are taken to scatter every phonon. The conductivity in grains includes 0.24 W/(m K) of tunnelling, which was calculated again with the walls' scattering added to the modes' widths. The values by axis within one grain include tunnelling.", "Tunnelling isn't calculated again for the mean values without four-phonon scattering and with one isotope of each element, but is held at 0.24 W/(m K).", "By the fitted force constants, the lowest optical mode at Γ is 53 cm⁻¹, moving the atoms mostly perpendicular to c, with 60% of its kinetic energy on Br and 39% on Y; and the lowest mode of the waves that double the cell, at A, is 16 cm⁻¹, moving the atoms mostly perpendicular to c, with 54% of its kinetic energy on Y and 45% on Br. Under 40 cm⁻¹ the fit can be off by tens of cm⁻¹, and can hide a weak instability. A mode can be low because its atoms are heavy, so these shares needn't show which atom is held most loosely.", "At 600 K its phonons are strongly damped. Heat then also shifts their frequencies, which is left out, and can change the value by a third or more.", "A separate calculation of its harmonic spectrum, by frozen waves, found no imaginary mode at its own wavevectors."]}, "run_times": {"this_property": ["Drawing of randomly displaced supercells: 1 s on 4 vCPUs (AMD EPYC).", "r²SCAN+rVV10 single point, 88 runs: from 4 s (40 atoms, 10 k-points) to 23 s (40 atoms, 20 k-points) on 16 vCPUs, summing to 13 min.", "r²SCAN+rVV10 single point, 24 runs (24 atoms): from 17 s (18 k-points) to 25 s (20 k-points) on 4 vCPUs (Intel Xeon), summing to 8.5 min.", "r²SCAN DFPT permittivity and Born charges with their ground state (8 atoms, 144 k-points, further k-points of its own for the field's response): 9 s on 16 vCPUs (AMD EPYC).", "phono3py and FourPhonon, phonon Boltzmann transport with three-phonon scattering and randomly sampled four-phonon processes, after a fit of force constants to given forces (8 atoms, 1,445 three-phonon q-points): 5.0 min on 16 vCPUs (AMD EPYC).", "Together these used 5.3 vCPU-hours."]}}